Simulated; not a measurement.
{"formula": "Cu2CdSnSe3S", "space_group": "Cm", "property": "shifts of the vibrations at Γ with pressure", "method": {"name": "harmonic modes at Γ, from force constants by perturbation theory in r²SCAN, in cells with 1% less and more volume, with the shape and atoms relaxed", "program": "The DFT code, with our own scripts for the modes and their slopes", "known_error": "In our tests on 14 insulators without moments, half of 62 measured slopes, all under 10 cm⁻¹ per GPa, were met within 0.4, and nine in ten within 1.1."}, "notes": ["A Grüneisen parameter is −d ln ν/d ln V, and a slope is that times the frequency over the bulk modulus, both at zero pressure and 0 K.", "In our tests, two codes' Grüneisen parameters differed by up to 0.15 for lines above 170 cm⁻¹, and mostly by up to 0.4 for those from 90 to 150, and none under 90 was compared. For a line near 90 cm⁻¹ that pressure softens fast, they were −5.9 and −4.4.", "Polar modes are taken at their transverse frequencies.", "In our tests on 20 non-magnetic metals in r²SCAN, 1.5 times the k-points along each axis changed the highest line's Grüneisen parameter by 3% or less in 18, and by 10 and 14% in the other two.", "The cell's angles change too, so the axes' changes needn't add up to the volume's.", "The k-points can move a metal's low modes far: in our tests a denser mesh raised one by half in one metal, and made a large imaginary one real in another.", "The values leave out spin–orbit coupling.", "The remaining notes are on the crystal's structure and ground state.", "r²SCAN puts Cu's and Ag's filled d levels too high, so such a compound's gap is typically 0.6 to 1.1 eV too narrow, and can close."], "values": {"highest_mode_slope_cm-1_per_GPa": 7.5, "highest_mode_gruneisen_parameter": 1.51, "least_gruneisen_parameter_of_modes_from_50_cm-1": -2.4, "modes": [{"frequency_cm-1": 50, "symmetry": "A′", "allowed_in": "Raman and infrared", "gruneisen_parameter": -2.4, "slope_cm-1_per_GPa": -1.9, "kinetic_energy_and_motion": "Cd 33%, Cu 31%, Se 28%"}, {"frequency_cm-1": 51, "symmetry": "A″", "allowed_in": "Raman and infrared", "gruneisen_parameter": -2.2, "slope_cm-1_per_GPa": -1.8, "kinetic_energy_and_motion": "Cu 39%, Cd 30%, Se 25%"}, {"frequency_cm-1": 64, "symmetry": "A″", "allowed_in": "Raman and infrared", "gruneisen_parameter": -0.2, "slope_cm-1_per_GPa": -0.2, "kinetic_energy_and_motion": "Cu 78%"}, {"frequency_cm-1": 67, "symmetry": "A′", "allowed_in": "Raman and infrared", "gruneisen_parameter": -0.1, "slope_cm-1_per_GPa": -0.1, "kinetic_energy_and_motion": "Cd 51%, Sn 28%, Se 18%"}, {"frequency_cm-1": 80, "symmetry": "A″", "allowed_in": "Raman and infrared", "gruneisen_parameter": -0.4, "slope_cm-1_per_GPa": -0.5, "kinetic_energy_and_motion": "Cu 34%, Se 29%, Sn 29%"}, {"frequency_cm-1": 83, "symmetry": "A′", "allowed_in": "Raman and infrared", "gruneisen_parameter": -0.1, "slope_cm-1_per_GPa": -0.2, "kinetic_energy_and_motion": "Sn 33%, Cu 31%, Se 16%"}, {"frequency_cm-1": 126, "symmetry": "A′", "allowed_in": "Raman and infrared", "gruneisen_parameter": 2.4, "slope_cm-1_per_GPa": 4.8, "kinetic_energy_and_motion": "Cu 78%; stretches Cu–Se"}, {"frequency_cm-1": 134, "symmetry": "A″", "allowed_in": "Raman and infrared", "gruneisen_parameter": 2.1, "slope_cm-1_per_GPa": 4.5, "kinetic_energy_and_motion": "Cu 63%, Cd 24%; stretches Cu–Se"}, {"frequency_cm-1": 146, "symmetry": "A′", "allowed_in": "Raman and infrared", "gruneisen_parameter": 2.0, "slope_cm-1_per_GPa": 4.7, "kinetic_energy_and_motion": "Cu 63%, Cd 18%"}, {"frequency_cm-1": 165, "symmetry": "A″", "allowed_in": "Raman and infrared", "gruneisen_parameter": 2.8, "slope_cm-1_per_GPa": 7.5, "kinetic_energy_and_motion": "Se 67%, Cu 29%; stretches Cu–Se"}, {"frequency_cm-1": 166, "symmetry": "A′", "allowed_in": "Raman and infrared", "gruneisen_parameter": 2.5, "slope_cm-1_per_GPa": 6.6, "kinetic_energy_and_motion": "Se 59%, Cu 34%; stretches Cu–Se"}, {"frequency_cm-1": 173, "symmetry": "A″", "allowed_in": "Raman and infrared", "gruneisen_parameter": 2.12, "slope_cm-1_per_GPa": 5.9, "kinetic_energy_and_motion": "Se 83%; stretches Cu–Se"}, {"frequency_cm-1": 176, "symmetry": "A′", "allowed_in": "Raman and infrared", "gruneisen_parameter": 2.13, "slope_cm-1_per_GPa": 6.0, "kinetic_energy_and_motion": "Se 77%, Cu 18%; stretches Cu–Se"}, {"frequency_cm-1": 178, "symmetry": "A″", "allowed_in": "Raman and infrared", "gruneisen_parameter": 2.26, "slope_cm-1_per_GPa": 6.4, "kinetic_energy_and_motion": "Se 74%; stretches Cu–Se"}, {"frequency_cm-1": 185, "symmetry": "A′", "allowed_in": "Raman and infrared", "gruneisen_parameter": 1.53, "slope_cm-1_per_GPa": 4.5, "kinetic_energy_and_motion": "Se 68%, Cd 26%"}, {"frequency_cm-1": 194, "symmetry": "A′", "allowed_in": "Raman and infrared", "gruneisen_parameter": 1.4, "slope_cm-1_per_GPa": 4.3, "kinetic_energy_and_motion": "Se 83%"}, {"frequency_cm-1": 220, "symmetry": "A″", "allowed_in": "Raman and infrared", "gruneisen_parameter": 1.41, "slope_cm-1_per_GPa": 5.0, "kinetic_energy_and_motion": "Se 60%, Sn 39%"}, {"frequency_cm-1": 226, "symmetry": "A′", "allowed_in": "Raman and infrared", "gruneisen_parameter": 1.33, "slope_cm-1_per_GPa": 4.8, "kinetic_energy_and_motion": "Se 54%, Sn 43%"}, {"frequency_cm-1": 264, "symmetry": "A′", "allowed_in": "Raman and infrared", "gruneisen_parameter": 1.73, "slope_cm-1_per_GPa": 7.3, "kinetic_energy_and_motion": "S 87%"}, {"frequency_cm-1": 272, "symmetry": "A″", "allowed_in": "Raman and infrared", "gruneisen_parameter": 2.11, "slope_cm-1_per_GPa": 9.1, "kinetic_energy_and_motion": "S 84%; stretches Cu–S"}, {"frequency_cm-1": 310, "symmetry": "A′", "allowed_in": "Raman and infrared", "gruneisen_parameter": 1.51, "slope_cm-1_per_GPa": 7.5, "kinetic_energy_and_motion": "S 84%"}], "bulk_modulus_GPa": 63, "percent_change_of_axes_for_1_percent_of_volume": {"a": 0.33, "b": 0.32, "c": 0.35}}, "structure": {"cell": {"a": 8.172, "b": 8.185, "c": 6.962, "beta": 125.59}, "sites": [["Cu", "4b", 0, 0.2357, 0], ["Cd", "2a", 0.4854, 0, 0.4789], ["Sn", "2a", 0.9977, 0, 0.4849], ["Se", "2a", 0.6104, 0, 0.2018], ["Se", "4b", 0.1355, 0.2452, 0.7686], ["S", "2a", 0.0995, 0, 0.2129]], "relaxed_in": "r²SCAN", "starting_structure": "a calculated one from the Open Quantum Materials Database"}, "ground_state": {"method": "r²SCAN", "program": "dft", "energy_above_hull_meV_per_atom": 13, "magnetic_order": "none"}, "notes_on_the_results": {"notes": ["A separate calculation of its harmonic spectrum, by frozen waves, found no imaginary mode at its own wavevectors."]}, "run_times": {"this_property": ["r²SCAN relaxation in a fixed cell, 7 runs (8 atoms, 432 k-points): from 15 s (1 step) to 59 s (6 steps) on 16 vCPUs (AMD EPYC), summing to 4.6 min.", "r²SCAN DFPT Γ-point phonons with their ground state, 3 runs (8 atoms, 432 k-points): 49 to 70 min each on 16 vCPUs (Intel Xeon), summing to 2.9 h.", "Together these used 47 vCPU-hours."]}}